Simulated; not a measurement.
{"formula": "Sr2MgPd4As3", "space_group": "P-4m2", "property": "orbital make-up of the electronic states", "method": {"name": "r²SCAN, with Löwdin's projections of the states", "program": "our DFT code", "known_error": "In our tests on 61 crystals, our DFT code and VASP agreed within 0.05 eV on a centre and 1 point on a share nine times in ten, but another choice of orbitals often changes a share by 10 to 60% of itself, and typically moves a centre by 0.1 eV, or by 0.3 for an early metal's d and 0.7 for a metal's p."}, "notes": ["Our DFT code projects the states on free atoms' orbitals, made orthogonal by Löwdin's method, and our own script averages over energy, so counts and shares are approximate.", "A shell's centre is the mean energy of the middle 80% of its filled states, over all its element's atoms, and its marks are the means around their 10% and 90% points. Its count includes its share of the bonds, so a formally empty shell has one too.", "Energies are from the Fermi level, and states are counted down to −12 eV, or −17 for As 4s and As 4p. A shell may have gaps between its marks, so its centre is a mean and needn't be a level. Weight in a distant band can pull a mark far out, and the centre too.", "Densities of states are of both spins, and are converged to about 5%, except beside narrow peaks and in dips. Those at the Fermi level are averaged over about 0.1 eV, so beside a steep edge they take in its tail.", "The rest of the states lies in shells that aren't named, such as most elements' outer s, or in no orbital, as between the atoms. Most metals' empty p shells aren't projected on, so their neighbours' counts and shares take in part of that weight.", "The empty d shell of Sr is projected on for the shares, and not for the counts.", "The d shell of Sr is wide enough to take in part of the neighbours' states, so its weight at the Fermi level can be too high."], "values": {"filled_shells": {"Pd 4d": {"electrons_per_atom": 9.4, "centre_eV": -3.31, "lower_mark_eV": -4.9, "upper_mark_eV": -1.6}, "As 4s": {"electrons_per_atom": 1.7, "centre_eV": -11.47, "lower_mark_eV": -11.9, "upper_mark_eV": -6.1}, "As 4p": {"electrons_per_atom": 4.0, "centre_eV": -3.53, "lower_mark_eV": -5.5, "upper_mark_eV": -0.6}}, "states_at_the_fermi_level_per_eV_per_atom": 0.47, "mean_states_per_eV_per_atom_in_ranges_from_the_fermi_level": {"−1.5 to 0 eV": 0.52, "−0.3 to 0 eV": 0.49, "0 to 0.3 eV": 0.45, "0 to 1.5 eV": 0.35}, "shares_at_the_fermi_level_percent": {"As 4p": 36, "Pd 4d": 33, "Sr 4d": 16, "As 4s": 3, "the rest": 12}, "states_at_the_fermi_level_per_eV_per_atom_of_its_element": {"Sr 4d": 0.36, "Pd 4d": 0.39, "As 4s": 0.043, "As 4p": 0.56}}, "structure": {"cell": {"a": 4.333, "c": 10.664}, "sites": [["Sr", "2g", 0, 0.5, 0.2617], ["Mg", "1a", 0, 0, 0], ["Pd", "1c", 0.5, 0.5, 0.5], ["Pd", "1d", 0, 0, 0.5], ["Pd", "2g", 0, 0.5, 0.863], ["As", "1b", 0.5, 0.5, 0], ["As", "2g", 0, 0.5, 0.6297]], "relaxed_in": "r²SCAN", "starting_structure": "a calculated one from the Alexandria database"}, "ground_state": {"method": "r²SCAN", "program": "our DFT code", "energy_above_hull_meV_per_atom": 72, "magnetic_order": "none"}, "notes_on_the_results": {"notes": ["Within 1.5 eV of the Fermi level the density of states, per eV and atom and averaged over about 0.1 eV, is highest (0.68) at −0.70 eV. Within 1.5 eV of the Fermi level it is lowest (0.25) at the upper end of that range."]}, "run_times": {"this_property": ["Our DFT code, r²SCAN single point with density of states, 2 runs (10 atoms, 256 k-points, 1,575-point k-mesh for the density of states): 33 to 40 s each on 16 vCPUs (AMD EPYC).", "Of these, the runs added for the analysis of the shells (methods run: r²SCAN) used 8.8 vCPU-minutes.", "Of these, the runs added for the analysis of the Fermi level (methods run: r²SCAN) used 11 vCPU-minutes.", "A calculation may also rest on runs that weren't added for it."]}}